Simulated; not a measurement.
{"formula": "CeO2", "space_group": "Fm-3m", "property": "the elastic constants, and the bulk, shear and Young's moduli, in a hybrid", "method": {"name": "small strains in a hybrid, starting from the crystal as relaxed in r²SCAN0", "program": "dft", "run_in": "r²SCAN0", "as_run": ["The DFT code strained the relaxed crystal in r²SCAN0. Its stresses are corrected for a coarse k-mesh by runs of r²SCAN."], "in_general": "The crystal is strained slightly along each independent direction, in the hybrid that relaxed it and its own magnetic order. Each cell's atoms are relaxed on a coarse k-mesh, and r²SCAN's change of stress on a fine one corrects for that, except in a magnetic or correlated insulator, or where a strain nearly closes r²SCAN's gap. The moduli are Hill's means at 0 K. The DFT code relaxes the crystal and each strained cell's atoms, and gives the stresses. Our own scripts combine them and fit the constants."}, "notes": ["The DFT code strained the relaxed crystal in r²SCAN0. Its stresses are corrected for a coarse k-mesh by runs of r²SCAN."], "structure": {"cell": {"a": 5.389}, "sites": [["Ce", "4a", 0, 0, 0], ["O", "8c", 0.25, 0.25, 0.25]], "relaxed_in": "r²SCAN0", "starting_structure": "a measured one from the Crystallography Open Database"}, "values": {"bulk_modulus_in_GPa": 219, "shear_modulus_in_GPa": 88, "Young's_modulus_in_GPa": 232}, "notes_on_the_results": {"notes": ["Elastic constants in GPa (atoms relaxed under strains of about 1%): C₁₁ = 420, C₁₂ = 118, C₄₄ = 60.0.", "A polycrystal, by Hill's mean: bulk modulus 219 GPa, shear modulus 87.8 GPa, Young's modulus 232 GPa, Poisson's ratio 0.32.", "Held at the hybrid's lattice and not its own, and with its atoms relaxed, r²SCAN gives a bulk modulus of 215 GPa and a shear modulus of 85.9 GPa."]}, "run_times": {"this_calculation": ["r²SCAN relaxation in a fixed cell for the elastic constants, 3 runs (3 atoms, 432 k-points): from 2 s (1 step) to 5 s (3 steps) on 4 vCPUs (AMD EPYC), summing to 12 s.", "r²SCAN0 relaxation in a fixed cell for the elastic constants, 2 runs (3 atoms, 5×5×5 k-mesh): 18 s (4 steps) and 19 s (3 steps) on 16 vCPUs (AMD EPYC).", "r²SCAN single point for the elastic constants, 4 runs (3 atoms): from 2 s (5×5×5 k-mesh) to 3 s (432 k-points) on 4 vCPUs (AMD EPYC), summing to 10 s.", "Together these used 11 vCPU-minutes."]}}